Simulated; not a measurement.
{"reaction": "SbH2(NEt2) → SbH + HNEt2", "what": "Reductive elimination of H–NEt2 from (diethylamido)dihydridoantimony, in the gas", "ligands": {"NEt2": "diethylamido"}, "about": "Each species is calculated as one uncharged molecule in vacuum, in its lowest form found, whatever its form in a real solid, liquid or vapour. Molecules are chosen to fill series, and some have never been made.", "series": ["Reductive elimination of H–NEt2 from MH2(NEt2), in the gas", "Reductive elimination of H–X from SbH2X, in the gas"], "method": {"program": "The DFT code, in Gaussian basis sets, with all electrons and scalar relativity (X2C).", "structures": "Shapes, conformers and spins were searched with the learned potential OrbMol-v2. The lowest few of each spin were then relaxed in PBE0-D3(BJ), which also gave the harmonic vibrations. That used x2c-TZVPPall on C and H, and the energies' basis on other atoms.", "energies": "Single points on those structures, each with a search for lower electronic states, in x2c-TZVPPall (quadruple zeta from K on) with added diffuse functions, and with no counterpoise correction. Open shells are unrestricted, and so is a singlet where that lowers it. Each species has the spin that is lowest in ωB97M-V, which is the main method. ωB97M(2) is a double hybrid.", "CCSD(T)": "On restricted Hartree–Fock orbitals, in x2c-TZVPPall, plus MP2's change on going to x2c-QZVPPall with added diffuse functions. Hf to Hg instead have cc-pwCVTZ-PP and cc-pwCVQZ-PP, with core potentials. The valence is correlated, with any shells just under it, and the rest is frozen. It isn't extrapolated to a complete basis.", "thermal_terms": "An ideal gas at 1 bar, of rigid rotors with PBE0-D3(BJ)'s unscaled harmonic vibrations. The entropy of modes under about 100 cm⁻¹ is damped by Grimme's formula. Only one conformer counts, so entropies and free energies of floppy molecules are rough. All the methods share these terms, and the spin–orbit shift.", "charges_and_bond_orders": "Intrinsic charges and spin populations come from the DFT code's own form of intrinsic atomic orbitals, and bond orders are Wiberg–Mayer indices in similar orbitals.", "spin_orbit_coupling": "Its shift is that of self-consistent two-component PBE0, in a triple-zeta basis with spin–orbit core potentials on heavy atoms. A light degenerate radical has its first-order lowering instead, and a free F, Cl or Br atom has its hydride's shift plus that lowering (an atom's from the DFT code's built-in PBE atom)."}, "check_against_measurements": "This reaction counts as unchecked, as the check had too few cases like it. On 16 measured enthalpies of reductive elimination (of H2, CH4, SiH4 or a halogen, mostly from groups 13 and 14), ωB97M-V is off by a mean of 11 kJ/mol (3.7%), and passes the marks that were set beforehand.", "check_of_the_search": "Of 139 random reactions that were searched again, with 2.5 times the effort and other random starts, 0 of 263 species and 2 of 32 saddles came out over 4 kJ/mol lower. The largest fall in a barrier was 41 kJ/mol (13%). The reaction enthalpies moved by a mean of 0.1 kJ/mol (0.04%). That leaves out 1 whose repeat hadn't ended.", "products_less_reactants": {"enthalpy_at_298_K_kJ_per_mol": {"ωB97M-V": 65.7, "PBE0-D3(BJ)": 67.5, "r²SCAN-D4": 63.8, "ωB97M(2)": 72.9, "CCSD(T)": 67.5}, "agreement": "The 5 values agree on its sign. They span 9 kJ/mol, or 14% of ωB97M-V's.", "its_parts_kJ_per_mol": {"ωB97M-V electronic energy": 62.1, "spin–orbit shift": -4.3, "PBE0-D3(BJ) zero-point energy": 4.3, "heating to 298 K": 3.7}, "PBE0-D3(BJ)_entropy_at_298_K_J_per_mol_K": 145, "ωB97M-V_Gibbs_energy_at_1_bar_kJ_per_mol": {"298 K": 22, "500 K": -8, "700 K": -37}, "D3(BJ)_dispersion's_part_of_PBE0's_value_kJ_per_mol": 16.2}, "barrier": {"path": "One step, in the reactant's spin, in which a hydrogen moves from the centre to the ligand, which leaves. No other mechanism was searched, and one may be faster. No saddle in the product's spin was searched, nor the crossing to it, so the real rate may be higher or lower by powers of ten.", "search": "It's the lowest found in 32 tries with the learned potential OrbMol-v2, refined in PBE0-D3(BJ). Only the potential's own saddle, which lies close by, was followed downhill to both sides.", "check_against_measurements": "This reaction counts as unchecked, as the check had too few cases like it. A check on 9 measured activation energies (of β-hydride elimination from alkyls of B, Al and Ga, and of the decay of SiH4, Si2H6 and GeH4) missed its marks, as only 5 gave a saddle in PBE0. With ωB97M-V added for such saddles, 9 of the same cases give one, and ωB97M-V is off by a mean of 10 kJ/mol (6.3%), and most on Si2H6, whose saddle lies under its products. Its changes between like molecules are 83% off, and too few are clear for a verdict.", "notes": ["The saddle is a singlet, and leads to products of that spin or to their complex. Reaching the triplet product needs a change of spin, and a saddle in that spin may lie lower."], "from_the_separate_reactants_to_the_saddle_without_tunnelling": {"enthalpy_at_298_K_kJ_per_mol": {"ωB97M-V": 166.1, "PBE0-D3(BJ)": 153.3, "r²SCAN-D4": 146.6, "ωB97M(2)": 161.5, "CCSD(T)": 156.0}, "agreement": "The 5 values agree on its sign. They span 20 kJ/mol, or 12% of ωB97M-V's.", "its_parts_kJ_per_mol": {"ωB97M-V electronic energy": 172.1, "spin–orbit shift": -1.0, "PBE0-D3(BJ) zero-point energy": -4.6, "heating to 298 K": -0.5}, "PBE0-D3(BJ)_entropy_at_298_K_J_per_mol_K": -2, "ωB97M-V_Gibbs_energy_at_1_bar_kJ_per_mol": {"298 K": 167, "500 K": 167, "700 K": 168}, "D3(BJ)_dispersion's_part_of_PBE0's_value_kJ_per_mol": -0.1}, "saddle_in_PBE0-D3(BJ)": {"imaginary_wavenumber_cm⁻¹": 1441, "breaking": [{"bond": "Sb–H", "length_Å": 1.8, "order": 0.7}, {"bond": "Sb–N", "length_Å": 2.199, "order": 0.85}], "forming": [{"bond": "N–H", "length_Å": 1.507, "order": 0.27}], "moving_hydrogen's_intrinsic_charge_e": 0.12, "centre's_intrinsic_charge_e": 0.18, "atoms_Å": "Sb 0.000 0.000 0.000; H 0.001 -0.358 -1.676; H -1.027 1.429 -0.379; C -3.019 -1.777 -0.780; C -2.921 -0.289 -1.065; N -2.148 0.460 -0.096; C -2.670 0.580 1.247; C -4.013 1.284 1.312; H -2.024 -2.221 -0.684; H -3.569 -1.977 0.141; H -3.534 -2.290 -1.595; H -2.459 -0.129 -2.042; H -3.923 0.148 -1.125; H -2.733 -0.400 1.745; H -1.938 1.160 1.823; H -4.803 0.700 0.838; H -3.962 2.256 0.817; H -4.301 1.442 2.353"}}, "rates": {"method": "Transition-state theory for this one path, with no tunnelling or recrossing. It's capped where the step or its reverse would outrun the collisions of hard spheres 5 Å across. No saddle in the product's spin was searched, nor the crossing to it, so the real rate may be higher or lower by powers of ten. It's the forward rate alone, in the high-pressure limit, so a small molecule at a reactor's pressure can be far slower, and a surface far faster. The rates aren't checked against measurements, and an error of 10 kJ/mol changes one 8-fold at 300 °C. The methods share their entropies, whose error can be tenfold too, and isn't in the spread.", "200 °C": {"log10_of_the_rate_per_s": {"ωB97M-V": -5.4, "PBE0-D3(BJ)": -4.0, "r²SCAN-D4": -3.3, "ωB97M(2)": -4.9, "CCSD(T)": -4.3}, "spread_across_methods_in_powers_of_ten": 2.2, "in_ωB97M-V": {"set_by": "the saddle", "ΔH_kJ_per_mol": 165, "log10_of_the_prefactor_of_exp(−ΔH/RT)_per_s": 12.8}}, "300 °C": {"log10_of_the_rate_per_s": {"ωB97M-V": -2.2, "PBE0-D3(BJ)": -1.0, "r²SCAN-D4": -0.4, "ωB97M(2)": -1.8, "CCSD(T)": -1.2}, "spread_across_methods_in_powers_of_ten": 1.8, "in_ωB97M-V": {"set_by": "the saddle", "ΔH_kJ_per_mol": 165, "log10_of_the_prefactor_of_exp(−ΔH/RT)_per_s": 12.8}}, "400 °C": {"log10_of_the_rate_per_s": {"ωB97M-V": 0.1, "PBE0-D3(BJ)": 1.1, "r²SCAN-D4": 1.7, "ωB97M(2)": 0.5, "CCSD(T)": 0.9}, "spread_across_methods_in_powers_of_ten": 1.5, "in_ωB97M-V": {"set_by": "the saddle", "ΔH_kJ_per_mol": 164, "log10_of_the_prefactor_of_exp(−ΔH/RT)_per_s": 12.9}}}, "species": [{"species": "SbH2(NEt2)", "name": "(diethylamido)dihydridoantimony", "formula": "C4H12NSb", "spin": "singlet", "starts_relaxed": {"by the learned potential": 40, "by DFT, until clearly higher": 3}, "in_PBE0-D3(BJ)": {"bonds_to_the_centre": [{"ligand": "H", "count": 1, "distances_Å": {"Sb–H": 1.711}, "bond_order": 0.95, "relaxed_force_constant_N_per_m": 222, "ligand's_intrinsic_charge_e": -0.11}, {"ligand": "H", "count": 1, "distances_Å": {"Sb–H": 1.726}, "bond_order": 0.93, "relaxed_force_constant_N_per_m": 206, "ligand's_intrinsic_charge_e": -0.13}, {"ligand": "NEt2", "count": 1, "distances_Å": {"Sb–N": 2.036}, "bond_order": 0.88, "relaxed_force_constant_N_per_m": 246, "ligand's_intrinsic_charge_e": -0.32}], "angles_degrees": {"H–Sb–H": [90], "H–Sb–N": [96, 98]}, "centre's_charge_e": {"intrinsic": 0.56, "Bader": 1.19}, "dipole_moment_D": 0.72, "highest_filled_level_eV": -6.19, "orbital_gap_eV": 5.72, "zero_point_energy_kJ_per_mol": 399.8, "entropy_at_298_K_J_per_mol_K": 399, "strongest_harmonic_infrared_bands_[cm⁻¹,km/mol]": [[1220, 63], [1885, 189], [1952, 180], [2955, 59], [3128, 73]], "atoms_Å": "Sb 0.000 0.000 0.000; H 0.795 -0.975 1.159; H 1.314 -0.224 -1.097; C -2.164 -0.432 -2.810; C -2.391 -0.964 -1.401; N -1.216 -1.470 -0.712; C -0.646 -2.653 -1.332; C 0.223 -3.465 -0.395; H -3.101 -0.078 -3.245; H -1.760 -1.202 -3.470; H -1.461 0.406 -2.803; H -2.835 -0.175 -0.786; H -3.129 -1.775 -1.437; H -1.489 -3.276 -1.657; H -0.071 -2.417 -2.241; H -0.321 -3.709 0.519; H 1.130 -2.926 -0.116; H 0.528 -4.394 -0.880"}}, {"species": "SbH", "name": "antimony monohydride", "formula": "HSb", "spin": "triplet", "⟨S²⟩_in_ωB97M-V": 2.005, "spins_tried": ["singlet", "triplet"], "starts_relaxed": {"by the learned potential": 18, "by DFT, until clearly higher": 2}, "in_PBE0-D3(BJ)": {"bonds_to_the_centre": [{"ligand": "H", "count": 1, "distances_Å": {"Sb–H": 1.716}, "bond_order": 0.99, "relaxed_force_constant_N_per_m": 221, "ligand's_intrinsic_charge_e": -0.08}], "centre's_charge_e": {"intrinsic": 0.08, "Bader": 0.33}, "centre's_intrinsic_spin_population": 2.05, "dipole_moment_D": 0.19, "highest_filled_level_eV": -6.46, "orbital_gap_eV": 3.59, "zero_point_energy_kJ_per_mol": 11.6, "entropy_at_298_K_J_per_mol_K": 212, "strongest_harmonic_infrared_bands_[cm⁻¹,km/mol]": [[1936, 176]], "atoms_Å": "Sb 0.000 0.000 0.000; H -1.532 -0.690 0.351"}}, {"species": "HNEt2", "name": "diethylamine", "formula": "C4H11N", "smiles": "CCNCC", "spin": "singlet"}], "run_times": ["search over shapes, conformers and spins, with the learned potential OrbMol-v2, 3 runs (2 to 18 atoms): 10 to 119 s each on 4 vCPUs (AMD EPYC).", "PBE0-D3(BJ) relaxations and vibrations, in the DFT code (18 atoms): 263 s on 8 vCPUs (AMD EPYC).", "single points in four functionals, with PBE0's charges and bond orders, in the DFT code, 2 runs (18 atoms): 84 to 124 s each on 8 vCPUs (AMD EPYC).", "PBE0-D3(BJ) relaxations and vibrations, in the DFT code, 2 runs (2 to 16 atoms): 30 to 40 s each on 4 vCPUs (AMD EPYC).", "single points in four functionals, with PBE0's charges and bond orders, in the DFT code, 2 runs (2 to 16 atoms): 19 to 66 s each on 4 vCPUs (AMD EPYC).", "PBE0 single points without and with spin–orbit coupling, in the DFT code, 4 runs (2 to 18 atoms): 6 to 29 s each on 4 vCPUs (AMD EPYC).", "CCSD(T) in a triple-zeta basis, and MP2 in a quadruple-zeta one, in the DFT code, 3 runs (16 to 18 atoms): 30 to 212 s each on 16 vCPUs (AMD EPYC).", "CCSD(T) in a triple-zeta basis, and MP2 in a quadruple-zeta one, in the DFT code (2 atoms): 8 s on 4 vCPUs (AMD EPYC).", "search for the saddle point, with the learned potential OrbMol-v2 (18 atoms): 354 s on 4 vCPUs (AMD EPYC).", "PBE0-D3(BJ) saddle search and vibrations, in the DFT code (18 atoms): 127 s on 8 vCPUs (AMD EPYC)."]}